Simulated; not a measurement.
{"formula": "La3NbO7", "space_group": "Cmcm", "property": "shifts of the vibrations at Γ with pressure", "method": {"name": "harmonic modes at Γ, from force constants by perturbation theory in r²SCAN, in cells with 2% less and more volume, with the shape and atoms relaxed", "program": "The DFT code, with our own scripts for the modes and their slopes", "known_error": "In our tests on 14 insulators without moments, half of 62 measured slopes, all under 10 cm⁻¹ per GPa, were met within 0.4, and nine in ten within 1.1."}, "notes": ["A Grüneisen parameter is −d ln ν/d ln V, and a slope is that times the frequency over the bulk modulus, both at zero pressure and 0 K.", "A line whose frequency is imaginary or zero is given no shift.", "In our tests, two codes' Grüneisen parameters differed by up to 0.15 for lines above 170 cm⁻¹, and mostly by up to 0.4 for those from 90 to 150, and none under 90 was compared. For a line near 90 cm⁻¹ that pressure softens fast, they were −5.9 and −4.4.", "Polar modes are taken at their transverse frequencies.", "A negative frequency is an imaginary one.", "Wavevectors q are in the reciprocal axes of the conventional cell.", "The remaining notes are on the crystal's structure and ground state.", "A measured crystal that otherwise matches it is reported with a distortion to a lower symmetry, which the calculated one lacks.", "In a wide-gap oxide of Ti, V, Nb, Ta, Mo or W, the gap in r²SCAN is typically 0 to 15% below the measured edge of absorption, by our tests."], "caution": "Some of these results are doubtful; see the notes after them.", "structure": {"cell": {"a": 11.195, "b": 7.56, "c": 7.785}, "sites": [["La", "4a", 0, 0, 0], ["La", "8g", 0.2258, 0.3004, 0.25], ["Nb", "4b", 0, 0.5, 0], ["O", "4c", 0, 0.4352, 0.25], ["O", "8g", 0.13, 0.0254, 0.25], ["O", "16h", 0.1244, 0.3148, 0.5339]], "relaxed_in": "r²SCAN", "starting_structure": "a calculated one from the Materials Project"}, "values": {"highest_mode_slope_cm-1_per_GPa": 4.0, "highest_mode_gruneisen_parameter": 0.61, "least_gruneisen_parameter_of_modes_from_50_cm-1": -0.1, "modes": [{"frequency_cm-1": -51, "symmetry": "B1u", "allowed_in": "infrared", "gruneisen_parameter": null, "slope_cm-1_per_GPa": null, "kinetic_energy_and_motion": "La 76%, O 19%"}, {"frequency_cm-1": -29, "symmetry": "B2u", "allowed_in": "infrared", "gruneisen_parameter": null, "slope_cm-1_per_GPa": null, "kinetic_energy_and_motion": "La 68%, O 30%"}, {"frequency_cm-1": 69, "symmetry": "B1u", "allowed_in": "infrared", "gruneisen_parameter": 9.0, "slope_cm-1_per_GPa": 5.0, "kinetic_energy_and_motion": "Nb 64%, La 29%"}, {"frequency_cm-1": 75, "symmetry": "Au", "allowed_in": "neither Raman nor infrared", "gruneisen_parameter": -0.1, "slope_cm-1_per_GPa": -0.1, "kinetic_energy_and_motion": "La 89%"}, {"frequency_cm-1": 84, "symmetry": "B3u", "allowed_in": "infrared", "gruneisen_parameter": 0.4, "slope_cm-1_per_GPa": 0.3, "kinetic_energy_and_motion": "La 75%, Nb 17%"}, {"frequency_cm-1": 84, "symmetry": "Ag", "allowed_in": "Raman", "gruneisen_parameter": 1.9, "slope_cm-1_per_GPa": 1.3, "kinetic_energy_and_motion": "La 96%"}, {"frequency_cm-1": 84, "symmetry": "B2u", "allowed_in": "infrared", "gruneisen_parameter": 3.9, "slope_cm-1_per_GPa": 2.6, "kinetic_energy_and_motion": "La 86%"}, {"frequency_cm-1": 109, "symmetry": "Au", "allowed_in": "neither Raman nor infrared", "gruneisen_parameter": 2.0, "slope_cm-1_per_GPa": 1.7, "kinetic_energy_and_motion": "La 85%"}, {"frequency_cm-1": 115, "symmetry": "B2g", "allowed_in": "Raman", "gruneisen_parameter": 1.3, "slope_cm-1_per_GPa": 1.2, "kinetic_energy_and_motion": "O 66%, La 34%"}, {"frequency_cm-1": 120, "symmetry": "B1g", "allowed_in": "Raman", "gruneisen_parameter": 2.3, "slope_cm-1_per_GPa": 2.2, "kinetic_energy_and_motion": "La 60%, O 40%"}, {"frequency_cm-1": 120, "symmetry": "B1u", "allowed_in": "infrared", "gruneisen_parameter": 1.5, "slope_cm-1_per_GPa": 1.4, "kinetic_energy_and_motion": "La 87%"}, {"frequency_cm-1": 123, "symmetry": "B1g", "allowed_in": "Raman", "gruneisen_parameter": 4.4, "slope_cm-1_per_GPa": 4.4, "kinetic_energy_and_motion": "O 54%, La 46%"}, {"frequency_cm-1": 129, "symmetry": "Ag", "allowed_in": "Raman", "gruneisen_parameter": 1.9, "slope_cm-1_per_GPa": 2.0, "kinetic_energy_and_motion": "La 97%"}, {"frequency_cm-1": 131, "symmetry": "B1u", "allowed_in": "infrared", "gruneisen_parameter": 0.5, "slope_cm-1_per_GPa": 0.5, "kinetic_energy_and_motion": "Nb 46%, O 45%"}, {"frequency_cm-1": 136, "symmetry": "B2u", "allowed_in": "infrared", "gruneisen_parameter": 0.1, "slope_cm-1_per_GPa": 0.1, "kinetic_energy_and_motion": "La 55%, Nb 29%, O 16%"}, {"frequency_cm-1": 151, "symmetry": "B3u", "allowed_in": "infrared", "gruneisen_parameter": 4.2, "slope_cm-1_per_GPa": 5.2, "kinetic_energy_and_motion": "O 50%, La 41%"}, {"frequency_cm-1": 162, "symmetry": "Au", "allowed_in": "neither Raman nor infrared", "gruneisen_parameter": 2.2, "slope_cm-1_per_GPa": 2.9, "kinetic_energy_and_motion": "O 69%, Nb 18%"}, {"frequency_cm-1": 165, "symmetry": "B2g", "allowed_in": "Raman", "gruneisen_parameter": 1.9, "slope_cm-1_per_GPa": 2.5, "kinetic_energy_and_motion": "La 65%, O 35%"}, {"frequency_cm-1": 170, "symmetry": "B3g", "allowed_in": "Raman", "gruneisen_parameter": 1.1, "slope_cm-1_per_GPa": 1.5, "kinetic_energy_and_motion": "La 94%"}, {"frequency_cm-1": 185, "symmetry": "B3u", "allowed_in": "infrared", "gruneisen_parameter": 4.1, "slope_cm-1_per_GPa": 6.1, "kinetic_energy_and_motion": "La 49%, O 47%"}, {"frequency_cm-1": 185, "symmetry": "B1g", "allowed_in": "Raman", "gruneisen_parameter": 0.82, "slope_cm-1_per_GPa": 1.2, "kinetic_energy_and_motion": "La 79%, O 21%"}, {"frequency_cm-1": 190, "symmetry": "B2u", "allowed_in": "infrared", "gruneisen_parameter": 1.34, "slope_cm-1_per_GPa": 2.0, "kinetic_energy_and_motion": "La 90%"}, {"frequency_cm-1": 200, "symmetry": "B1u", "allowed_in": "infrared", "gruneisen_parameter": 3.04, "slope_cm-1_per_GPa": 4.9, "kinetic_energy_and_motion": "O 59%, La 22%, Nb 20%"}, {"frequency_cm-1": 228, "symmetry": "Ag", "allowed_in": "Raman", "gruneisen_parameter": 2.1, "slope_cm-1_per_GPa": 3.9, "kinetic_energy_and_motion": "O 98%"}, {"frequency_cm-1": 229, "symmetry": "B1g", "allowed_in": "Raman", "gruneisen_parameter": 3.54, "slope_cm-1_per_GPa": 6.5, "kinetic_energy_and_motion": "O 100%"}, {"frequency_cm-1": 236, "symmetry": "Au", "allowed_in": "neither Raman nor infrared", "gruneisen_parameter": 0.95, "slope_cm-1_per_GPa": 1.8, "kinetic_energy_and_motion": "O 71%, Nb 21%"}, {"frequency_cm-1": 238, "symmetry": "B2u", "allowed_in": "infrared", "gruneisen_parameter": 0.72, "slope_cm-1_per_GPa": 1.4, "kinetic_energy_and_motion": "O 85%"}, {"frequency_cm-1": 258, "symmetry": "B3u", "allowed_in": "infrared", "gruneisen_parameter": 1.63, "slope_cm-1_per_GPa": 3.4, "kinetic_energy_and_motion": "O 85%"}, {"frequency_cm-1": 262, "symmetry": "B1u", "allowed_in": "infrared", "gruneisen_parameter": 1.92, "slope_cm-1_per_GPa": 4.1, "kinetic_energy_and_motion": "O 93%"}, {"frequency_cm-1": 269, "symmetry": "B2u", "allowed_in": "infrared", "gruneisen_parameter": 0.66, "slope_cm-1_per_GPa": 1.4, "kinetic_energy_and_motion": "Nb 65%, O 25%"}, {"frequency_cm-1": 272, "symmetry": "B3u", "allowed_in": "infrared", "gruneisen_parameter": 2.42, "slope_cm-1_per_GPa": 5.3, "kinetic_energy_and_motion": "O 63%, La 34%"}, {"frequency_cm-1": 276, "symmetry": "Au", "allowed_in": "neither Raman nor infrared", "gruneisen_parameter": 1.12, "slope_cm-1_per_GPa": 2.5, "kinetic_energy_and_motion": "O 69%, Nb 30%"}, {"frequency_cm-1": 294, "symmetry": "B2g", "allowed_in": "Raman", "gruneisen_parameter": 1.27, "slope_cm-1_per_GPa": 3.0, "kinetic_energy_and_motion": "O 100%"}, {"frequency_cm-1": 299, "symmetry": "B3u", "allowed_in": "infrared", "gruneisen_parameter": 0.78, "slope_cm-1_per_GPa": 1.9, "kinetic_energy_and_motion": "O 87%"}, {"frequency_cm-1": 302, "symmetry": "B1g", "allowed_in": "Raman", "gruneisen_parameter": 2.3, "slope_cm-1_per_GPa": 5.6, "kinetic_energy_and_motion": "O 86%"}, {"frequency_cm-1": 303, "symmetry": "Au", "allowed_in": "neither Raman nor infrared", "gruneisen_parameter": 1.2, "slope_cm-1_per_GPa": 2.9, "kinetic_energy_and_motion": "O 81%, Nb 17%"}, {"frequency_cm-1": 317, "symmetry": "B3g", "allowed_in": "Raman", "gruneisen_parameter": 0.13, "slope_cm-1_per_GPa": 0.3, "kinetic_energy_and_motion": "O 96%"}, {"frequency_cm-1": 322, "symmetry": "B1u", "allowed_in": "infrared", "gruneisen_parameter": 0.48, "slope_cm-1_per_GPa": 1.2, "kinetic_energy_and_motion": "O 64%, Nb 31%"}, {"frequency_cm-1": 340, "symmetry": "B2u", "allowed_in": "infrared", "gruneisen_parameter": 1.64, "slope_cm-1_per_GPa": 4.5, "kinetic_energy_and_motion": "O 64%, Nb 28%"}, {"frequency_cm-1": 345, "symmetry": "B2g", "allowed_in": "Raman", "gruneisen_parameter": 0.78, "slope_cm-1_per_GPa": 2.2, "kinetic_energy_and_motion": "O 100%"}, {"frequency_cm-1": 353, "symmetry": "Ag", "allowed_in": "Raman", "gruneisen_parameter": 1.22, "slope_cm-1_per_GPa": 3.5, "kinetic_energy_and_motion": "O 97%"}, {"frequency_cm-1": 357, "symmetry": "B3u", "allowed_in": "infrared", "gruneisen_parameter": 0.84, "slope_cm-1_per_GPa": 2.4, "kinetic_energy_and_motion": "O 50%, Nb 43%"}, {"frequency_cm-1": 365, "symmetry": "B3g", "allowed_in": "Raman", "gruneisen_parameter": 1.01, "slope_cm-1_per_GPa": 3.0, "kinetic_energy_and_motion": "O 100%"}, {"frequency_cm-1": 367, "symmetry": "Ag", "allowed_in": "Raman", "gruneisen_parameter": 0.91, "slope_cm-1_per_GPa": 2.7, "kinetic_energy_and_motion": "O 99%"}, {"frequency_cm-1": 396, "symmetry": "B2u", "allowed_in": "infrared", "gruneisen_parameter": 0.6, "slope_cm-1_per_GPa": 1.9, "kinetic_energy_and_motion": "O 89%"}, {"frequency_cm-1": 399, "symmetry": "B1g", "allowed_in": "Raman", "gruneisen_parameter": 0.85, "slope_cm-1_per_GPa": 2.7, "kinetic_energy_and_motion": "O 100%"}, {"frequency_cm-1": 414, "symmetry": "B2u", "allowed_in": "infrared", "gruneisen_parameter": 0.92, "slope_cm-1_per_GPa": 3.1, "kinetic_energy_and_motion": "O 85%"}, {"frequency_cm-1": 423, "symmetry": "B1u", "allowed_in": "infrared", "gruneisen_parameter": 1.45, "slope_cm-1_per_GPa": 5.0, "kinetic_energy_and_motion": "O 92%; stretches Nb–O"}, {"frequency_cm-1": 425, "symmetry": "B3u", "allowed_in": "infrared", "gruneisen_parameter": 1.57, "slope_cm-1_per_GPa": 5.4, "kinetic_energy_and_motion": "O 93%; stretches Nb–O"}, {"frequency_cm-1": 428, "symmetry": "Ag", "allowed_in": "Raman", "gruneisen_parameter": 0.81, "slope_cm-1_per_GPa": 2.8, "kinetic_energy_and_motion": "O 100%"}, {"frequency_cm-1": 429, "symmetry": "B2u", "allowed_in": "infrared", "gruneisen_parameter": 1.18, "slope_cm-1_per_GPa": 4.1, "kinetic_energy_and_motion": "O 80%, Nb 16%"}, {"frequency_cm-1": 435, "symmetry": "Au", "allowed_in": "neither Raman nor infrared", "gruneisen_parameter": 1.85, "slope_cm-1_per_GPa": 6.5, "kinetic_energy_and_motion": "O 92%; stretches Nb–O"}, {"frequency_cm-1": 439, "symmetry": "B1g", "allowed_in": "Raman", "gruneisen_parameter": 1.32, "slope_cm-1_per_GPa": 4.7, "kinetic_energy_and_motion": "O 100%"}, {"frequency_cm-1": 441, "symmetry": "B3g", "allowed_in": "Raman", "gruneisen_parameter": 0.92, "slope_cm-1_per_GPa": 3.3, "kinetic_energy_and_motion": "O 99%"}, {"frequency_cm-1": 505, "symmetry": "Ag", "allowed_in": "Raman", "gruneisen_parameter": 1.1, "slope_cm-1_per_GPa": 4.5, "kinetic_energy_and_motion": "O 100%"}, {"frequency_cm-1": 517, "symmetry": "B2g", "allowed_in": "Raman", "gruneisen_parameter": 1.32, "slope_cm-1_per_GPa": 5.5, "kinetic_energy_and_motion": "O 99%; stretches Nb–O"}, {"frequency_cm-1": 522, "symmetry": "B3u", "allowed_in": "infrared", "gruneisen_parameter": 1.21, "slope_cm-1_per_GPa": 5.1, "kinetic_energy_and_motion": "O 99%"}, {"frequency_cm-1": 528, "symmetry": "B2u", "allowed_in": "infrared", "gruneisen_parameter": 1.0, "slope_cm-1_per_GPa": 4.2, "kinetic_energy_and_motion": "O 87%"}, {"frequency_cm-1": 546, "symmetry": "B1u", "allowed_in": "infrared", "gruneisen_parameter": 1.15, "slope_cm-1_per_GPa": 5.1, "kinetic_energy_and_motion": "O 100%; stretches Nb–O"}, {"frequency_cm-1": 561, "symmetry": "B3g", "allowed_in": "Raman", "gruneisen_parameter": 1.23, "slope_cm-1_per_GPa": 5.5, "kinetic_energy_and_motion": "O 99%; stretches Nb–O"}, {"frequency_cm-1": 602, "symmetry": "B1g", "allowed_in": "Raman", "gruneisen_parameter": 0.85, "slope_cm-1_per_GPa": 4.1, "kinetic_energy_and_motion": "O 100%; stretches Nb–O"}, {"frequency_cm-1": 694, "symmetry": "Ag", "allowed_in": "Raman", "gruneisen_parameter": 0.75, "slope_cm-1_per_GPa": 4.2, "kinetic_energy_and_motion": "O 100%; stretches Nb–O"}, {"frequency_cm-1": 809, "symmetry": "B3g", "allowed_in": "Raman", "gruneisen_parameter": 0.61, "slope_cm-1_per_GPa": 4.0, "kinetic_energy_and_motion": "O 100%; stretches Nb–O"}], "bulk_modulus_GPa": 124, "percent_change_of_axes_for_1_percent_of_volume": {"a": 0.14, "b": 0.54, "c": 0.31}}, "ground_state": {"method": "r²SCAN", "program": "dft", "energy_above_hull_meV_per_atom": 0, "magnetic_order": "none"}, "notes_on_the_results": {"notes": ["The lowest frequency is too near zero to tell whether the crystal would distort, since for such a vibration a real one under 60 cm⁻¹ can't be told from an imaginary one.", "Its harmonic spectrum, by frozen waves, has a mode of 60i cm⁻¹ at the zone-boundary point q = (1, 0, 0), so the crystal may distort at 0 K, and all of this is for the undistorted structure."]}, "run_times": {"this_property": ["r²SCAN relaxation in a fixed cell, 6 runs (22 atoms, 128 k-points): from 13 s (2 steps) to 26 s (4 steps) on 16 vCPUs (AMD EPYC), summing to 2.0 min.", "r²SCAN DFPT Γ-point phonons with their ground state, 3 runs (22 atoms, 36 k-points): 41 to 48 s each on 16 vCPUs (AMD EPYC), summing to 2.2 min.", "Together these used 66 vCPU-minutes."]}}